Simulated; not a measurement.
{"material": "Yb₃Si₅ on Cd₂SeTe(001)", "family": "semiconductors under one contact", "design": {"semiconductor": "Cd2SeTe", "face": "(001)", "contact": "Yb3Si5"}, "name": "Yb₃Si₅ on Cd₂SeTe(001)", "semiconductor": "Cd2SeTe", "semiconductor_face": "(001)", "contact": "Yb3Si5", "contact_structure": "AlB₂ type with ordered vacancies", "contact_space_group": "P-62m", "spin": "none, so any magnetic order is left out", "terminating_element": null, "segregated_element": null, "method": "Periodic cells of alternating semiconductor and contact, each with two interfaces and its own orientation of the contact, which takes the strain. The learned potential PET-MAD chose each cell's endings and arrangement. Our DFT code then relaxed all but the semiconductor's middle in r²SCAN (PAW, 480 eV). A barrier joins r²SCAN's Fermi level to the bulk's HSE06 band edges through the electrostatic potential in that middle, with spin–orbit coupling in the valence edge. It and the interface energy are means of the cell's two interfaces. The interface energy is against the bulk semiconductor and the strained contact, whose strain energy is r²SCAN's, at the chemical potentials given, which are in the middle of any range that is left free, and against the pure element for any added atoms. What any stress in that crystal adds to their difference is taken out. The comparison with measurements doesn't test that strain energy. The interface energy with no reservoir has each cell at the potentials that favour it least, of those that the two crystals allow with the difference between the two mixed elements held as given. A relaxation has settled once its forces are under 0.12 eV/Å and the next step promises under 0.03 eV, or once they are under 0.35 eV/Å and two steps have gained under 0.03 eV.", "check_against_measurements": {"summary": "The calculated electron barriers were compared with 84 published values, for cleanly laid metals and a few silicides on 16 semiconductors, and their difference between two semiconductors under one contact was 0.42 eV off (root mean square), or 0.38 eV without two partly finished cases. Diamond, SiC, GaN and ZnO were then set aside, as their barriers had been 0.6 to 1.2 eV off in separate checks of changing the contact, and on the other eleven it was 0.30 eV off, against 0.58 eV for predicting none, with barriers that were 0.16 eV too low on average, and nearly 0.4 eV on ZnS, ZnTe and CdTe. The difference between two contacts on one III–V crystal was worse than predicting none, and so was that between two nitrides or other such compounds on Si or Ge. On Ge, counting a later comparison, six of the seven contacts that were calculated under 0.35 eV measure 0.49 to 0.60. The ordered alloys, InAs, GaSb, AlSb, AlP, BP, BAs, BeTe, CdSe, the polar faces of CdS, compound contacts on any of these but Si and Ge, hole barriers, interface energies and the effect of changing the face are unchecked.", "properties": {"electron barrier": {"bar": "missed, with an error in a change of 0.42 eV, against a bar of 0.40 and 1.50 for predicting no change, once two partly finished cases are counted", "least_change_taken_as_resolved": "0.45 eV"}}, "failed": {"a barrier's change between two contacts on one III–V crystal": "an error in a change of 0.22 eV, against a bar of 0.40 and 0.17 for predicting no change", "a barrier's change between two nitrides or other such compounds on Si or Ge": "an error in a change of 0.36 eV, against a bar of 0.40 and 0.26 for predicting no change"}}, "notes": ["every interface is clean and at 0 K; the search lets the outer 3 to 4 Å of each crystal mix, which for a reactive metal can take up most or all of the contact, as that may be only 11 Å thick", "the search is short and can miss the lowest arrangement, and the barriers have no image lowering or band bending", "the k-mesh is shifted to leave out the zone's centre, so states at a band's very edge aren't sampled; a negative barrier means that the Fermi level lies in the band, and its size is rough", "VASP supplied the band edges' small steps from the k-mesh to the true extrema, and the spin–orbit shift", "the two mixed elements' chemical potentials differ as the energies of formation of CdSe and CdTe do, or as nearly as the contact allows", "Cd₂SeTe is an ordered crystal, which stands for the alloy with equal parts", "a parent compound's calculated gap is 0.2 to 0.4 eV too narrow, so this crystal's is probably narrower than the real alloy's"], "caution": "Some of these results are doubtful; see the notes after them.", "electron_barrier_eV": -0.53, "hole_barrier_eV": 1.63, "hse06_band_gap_eV": 1.1, "interface_energy_J_per_m2": -0.15, "interface_energy_with_no_reservoir_J_per_m2": 0.5, "values_are": "means over the cells", "cells_without_a_result": 0, "barrier_standard_error_eV": 0.14, "barrier_standard_error_is": "from the difference between a cell's two interfaces", "chemical_potentials_against_the_elements_eV": {"Cd": -0.55, "Se": -0.95, "Te": -0.55, "Yb": -0.79, "Si": -0.47}, "cells": [{"contact_face": "(10-10)", "contact_strains_percent": [3.0, -4.4], "area_angstrom2": 81.0, "formula": "Cd28Se16Si34Te16Yb26", "electron_barrier_eV": -0.53, "hole_barrier_eV": 1.63, "interface_energy_J_per_m2": -0.15, "rough_electron_barriers_at_the_semiconductors_upper_and_lower_faces_from_the_field_in_its_middle_eV": [-0.67, -0.39], "k_mesh": [4, 2, 1], "largest_force_eV_per_angstrom": 0.057, "relaxation_settled": true, "thickest_mixed_layer_angstrom": 2.1, "contact_atoms": 60, "contact_atoms_over_3.6_angstrom_from_the_semiconductors": 44, "structure_from_the_learned_potential": {"lattice_angstrom": [[4.5, 4.501, 0.0], [-9.0, 9.002, 0.0], [-0.669, 4.272, 40.059]], "species": ["Si", "Yb", "Yb", "Si", "Si", "Si", "Si", "Si", "Si", "Yb", "Yb", "Yb", "Yb", "Te", "Te", "Te", "Te", "Cd", "Cd", "Cd", "Cd", "Se", "Se", "Se", "Se", "Cd", "Cd", "Cd", "Cd", "Te", "Te", "Te", "Te", "Cd", "Cd", "Cd", "Cd", "Se", "Se", "Se", "Se", "Cd", "Cd", "Cd", "Cd", "Te", "Te", "Te", "Te", "Cd", "Cd", "Cd", "Cd", "Se", "Se", "Se", "Se", "Cd", "Cd", "Cd", "Cd", "Te", "Te", "Te", "Te", "Cd", "Cd", "Cd", "Cd", "Yb", "Se", "Si", "Se", "Se", "Yb", "Yb", "Yb", "Yb", "Se", "Yb", "Si", "Si", "Si", "Yb", "Si", "Yb", "Si", "Si", "Si", "Si", "Si", "Si", "Si", "Yb", "Yb", "Yb", "Yb", "Yb", "Yb", "Si", "Si", "Si", "Si", "Si", "Si", "Yb", "Yb", "Yb", "Si", "Si", "Si", "Si", "Si", "Si", "Si", "Si", "Si", "Yb", "Yb", "Yb"], "cartesian_positions_angstrom": [[-1.96, 9.341, -15.71], [0.59, 6.167, -14.616], [-5.101, 11.869, -14.652], [-6.606, 7.183, -14.725], [-4.098, 4.67, -14.648], [-2.489, 6.407, -14.658], [-4.857, 8.779, -14.668], [-0.871, 1.396, -14.26], [0.816, 3.09, -14.306], [-2.276, 9.007, -12.744], [-1.967, 4.192, -12.465], [-7.038, 9.306, -12.491], [2.25, 4.505, -11.749], [-4.513, 6.749, -11.305], [-0.01, 6.736, -11.198], [-4.493, 11.271, -11.21], [0.013, 2.258, -10.721], [-4.463, 8.859, -9.376], [-4.555, 4.648, -9.37], [-0.097, 4.678, -9.089], [-4.403, 13.331, -9.099], [-2.258, 9.001, -7.889], [-6.642, 8.984, -7.824], [2.253, 4.501, -7.841], [-2.366, 4.516, -7.825], [-2.25, 6.751, -6.324], [-2.25, 11.252, -6.324], [-6.75, 11.252, -6.324], [2.25, 6.751, -6.324], [0.0, 6.751, -4.631], [-4.5, 6.751, -4.631], [-4.5, 11.252, -4.631], [0.0, 2.25, -4.631], [0.0, 9.002, -2.94], [-4.5, 9.002, -2.94], [0.0, 0.0, -2.94], [0.0, 4.501, -2.94], [-2.25, 9.002, -1.47], [-6.75, 9.002, -1.47], [2.25, 4.501, -1.47], [-2.25, 4.501, -1.47], [-2.25, 6.751, 0.0], [-2.25, 11.252, 0.0], [-6.75, 11.252, 0.0], [2.25, 6.751, 0.0], [0.0, 6.751, 1.693], [-4.5, 6.751, 1.693], [-4.5, 11.252, 1.693], [0.0, 2.25, 1.693], [0.0, 9.002, 3.384], [-4.5, 9.002, 3.384], [0.0, 0.0, 3.384], [0.0, 4.501, 3.384], [-2.25, 9.002, 4.854], [-6.75, 9.002, 4.854], [2.25, 4.501, 4.854], [-2.25, 4.501, 4.854], [-2.25, 6.751, 6.324], [-2.25, 11.252, 6.324], [-6.75, 11.252, 6.324], [2.25, 6.751, 6.324], [-0.0, 6.749, 8.044], [-4.492, 6.826, 8.066], [-4.527, 11.185, 8.264], [-0.02, 2.004, 8.023], [3.625, 4.485, 9.833], [-0.058, 4.333, 9.455], [-3.491, 8.857, 9.772], [-0.152, 9.016, 9.758], [-6.581, 7.393, 10.498], [-2.206, 4.271, 11.046], [-1.942, 9.131, 11.692], [-8.289, 9.155, 11.976], [1.543, 4.464, 11.743], [-0.451, 6.551, 12.098], [-5.874, 11.254, 12.939], [-4.044, 5.714, 12.798], [-1.047, 2.375, 13.0], [-4.841, 8.467, 12.832], [-2.514, 12.15, 14.466], [0.818, 7.9, 14.805], [-1.972, 5.083, 14.821], [3.96, 4.634, 15.248], [-2.393, 8.249, 14.841], [1.111, 1.811, 15.18], [1.001, 4.875, 15.14], [-5.394, 10.628, 16.004], [3.044, 4.464, 17.378], [0.168, 7.312, 17.028], [-2.934, 10.371, 17.04], [1.628, 2.703, 17.3], [-1.476, 5.777, 17.002], [-4.556, 8.629, 17.017], [-1.366, 2.83, 17.118], [-4.429, 5.739, 17.079], [-7.47, 8.82, 17.615], [0.793, 5.131, 19.261], [-2.155, 8.036, 19.095], [-5.107, 11.03, 19.255], [3.79, 5.119, 19.447], [0.766, 8.04, 19.234], [-2.121, 10.937, 19.27], [0.952, 2.216, 19.508], [-2.098, 5.123, 19.172], [-5.041, 8.092, 19.323], [-1.482, 2.934, 21.356], [-4.287, 5.812, 21.316], [-7.38, 8.745, 21.265], [2.756, 4.08, 21.314], [-0.166, 7.115, 21.407], [-3.044, 9.972, 21.269], [0.962, 2.153, 23.073], [-2.099, 5.129, 23.505], [-5.08, 8.156, 23.169], [3.808, 5.027, 23.253], [0.765, 8.017, 23.498], [-2.16, 10.97, 23.265], [0.837, 5.056, 23.599], [-2.178, 8.052, 23.63], [-5.105, 11.069, 23.151]]}, "structure_relaxed_in_r2scan": {"lattice_angstrom": [[4.5, 4.501, 0.0], [-9.0, 9.002, 0.0], [-0.696, 4.251, 39.328]], "species": ["Si", "Yb", "Yb", "Si", "Si", "Si", "Si", "Si", "Si", "Yb", "Yb", "Yb", "Yb", "Te", "Te", "Te", "Te", "Cd", "Cd", "Cd", "Cd", "Se", "Se", "Se", "Se", "Cd", "Cd", "Cd", "Cd", "Te", "Te", "Te", "Te", "Cd", "Cd", "Cd", "Cd", "Se", "Se", "Se", "Se", "Cd", "Cd", "Cd", "Cd", "Te", "Te", "Te", "Te", "Cd", "Cd", "Cd", "Cd", "Se", "Se", "Se", "Se", "Cd", "Cd", "Cd", "Cd", "Te", "Te", "Te", "Te", "Cd", "Cd", "Cd", "Cd", "Yb", "Se", "Si", "Se", "Se", "Yb", "Yb", "Yb", "Yb", "Se", "Yb", "Si", "Si", "Si", "Yb", "Si", "Yb", "Si", "Si", "Si", "Si", "Si", "Si", "Si", "Yb", "Yb", "Yb", "Yb", "Yb", "Yb", "Si", "Si", "Si", "Si", "Si", "Si", "Yb", "Yb", "Yb", "Si", "Si", "Si", "Si", "Si", "Si", "Si", "Si", "Si", "Yb", "Yb", "Yb"], "cartesian_positions_angstrom": [[-1.813, 9.442, -15.632], [0.689, 6.116, -14.552], [-5.134, 11.948, -14.561], [-6.735, 7.285, -14.552], [-3.976, 4.514, -14.508], [-2.296, 6.198, -14.387], [-5.026, 8.94, -14.36], [-0.854, 1.395, -14.095], [0.855, 3.121, -14.07], [-2.315, 8.886, -12.86], [-1.837, 4.018, -12.474], [-7.202, 9.424, -12.477], [2.258, 4.513, -11.717], [-4.548, 6.738, -11.279], [0.061, 6.707, -11.185], [-4.562, 11.31, -11.205], [0.012, 2.255, -10.63], [-4.475, 8.854, -9.417], [-4.535, 4.645, -9.402], [-0.079, 4.705, -9.106], [-4.412, 13.293, -9.115], [-2.259, 8.999, -7.859], [-6.645, 8.987, -7.783], [2.256, 4.502, -7.776], [-2.354, 4.517, -7.783], [-2.25, 6.751, -6.324], [-2.25, 11.252, -6.324], [-6.75, 11.252, -6.324], [2.25, 6.751, -6.324], [0.0, 6.751, -4.631], [-4.5, 6.751, -4.631], [-4.5, 11.252, -4.631], [0.0, 2.25, -4.631], [0.0, 9.002, -2.94], [-4.5, 9.002, -2.94], [0.0, 0.0, -2.94], [0.0, 4.501, -2.94], [-2.25, 9.002, -1.47], [-6.75, 9.002, -1.47], [2.25, 4.501, -1.47], [-2.25, 4.501, -1.47], [-2.25, 6.751, 0.0], [-2.25, 11.252, 0.0], [-6.75, 11.252, 0.0], [2.25, 6.751, 0.0], [0.0, 6.751, 1.693], [-4.5, 6.751, 1.693], [-4.5, 11.252, 1.693], [0.0, 2.25, 1.693], [0.0, 9.002, 3.384], [-4.5, 9.002, 3.384], [0.0, 0.0, 3.384], [0.0, 4.501, 3.384], [-2.25, 9.002, 4.854], [-6.75, 9.002, 4.854], [2.25, 4.501, 4.854], [-2.25, 4.501, 4.854], [-2.25, 6.751, 6.324], [-2.25, 11.252, 6.324], [-6.75, 11.252, 6.324], [2.25, 6.751, 6.324], [-0.004, 6.759, 8.048], [-4.525, 6.786, 8.147], [-4.498, 11.157, 8.242], [-0.021, 2.05, 8.044], [3.621, 4.437, 9.846], [-0.036, 4.372, 9.569], [-3.599, 8.819, 9.984], [-0.166, 8.947, 9.896], [-6.627, 7.226, 10.635], [-2.195, 4.304, 11.155], [-1.91, 9.04, 11.873], [-8.287, 9.087, 11.966], [1.53, 4.491, 11.855], [-0.506, 6.442, 12.367], [-5.878, 11.331, 13.106], [-4.031, 5.716, 12.857], [-1.079, 2.388, 13.072], [-4.948, 8.402, 12.781], [-2.583, 12.249, 14.477], [0.848, 7.87, 14.716], [-1.922, 5.066, 14.768], [3.88, 4.769, 15.091], [-2.256, 8.14, 14.964], [1.084, 1.883, 15.138], [0.967, 4.898, 15.255], [-5.058, 10.718, 15.958], [3.109, 4.35, 17.207], [0.154, 7.322, 16.943], [-2.781, 10.362, 16.854], [1.414, 2.789, 17.287], [-1.462, 5.712, 17.007], [-4.478, 8.588, 16.944], [-1.42, 2.786, 17.107], [-4.368, 5.746, 17.155], [-7.387, 8.931, 17.5], [0.843, 5.098, 18.993], [-2.13, 8.079, 18.862], [-5.084, 11.058, 18.947], [3.83, 5.111, 19.228], [0.831, 8.042, 19.081], [-2.129, 11.004, 19.079], [1.024, 2.237, 19.555], [-2.041, 5.171, 19.229], [-4.976, 8.17, 19.324], [-1.553, 2.773, 21.051], [-4.462, 5.672, 20.981], [-7.462, 8.674, 20.966], [2.768, 3.95, 21.035], [-0.185, 7.039, 21.042], [-3.198, 9.982, 20.987], [1.022, 2.278, 22.429], [-2.053, 5.157, 22.88], [-4.926, 8.188, 22.476], [3.829, 5.086, 22.849], [0.802, 8.026, 23.013], [-2.102, 10.993, 22.828], [0.858, 5.088, 23.158], [-2.125, 8.056, 23.143], [-5.029, 11.147, 22.998]]}}], "notes_on_the_results": {"notes": ["in cell 1 the two interfaces together are rich in the semiconductor's anions, as the search could choose among a face's endings and add atoms; a real contact with fewer to draw on could have another barrier", "at electron barriers under 0.14 eV the Fermi level is inside r²SCAN's own conduction band, whose electrons may hold the barrier up", "in its cell the two crystals have mixed, so the interface isn't abrupt: the barrier there is that of the mixed layer found, and not of the contact's own crystal and face, and the interface energy includes the heat of that reaction, as far as this thin cell and short search let it go", "the search could add or remove atoms at the chemical potentials given, as if from a reservoir, and the interface energy includes what that gained; had the two crystals been their only source, with pure elements left over or the alloy's proportions shifted, the same cells would give 0.50 J/m², or less if those elements reacted in turn", "the learned potential has this contact's own cell up to 6% from r²SCAN's, so its choice of cells is less sure", "along (001) this ordered alloy is a stack of pure planes, and the search tried only three of each face's four endings, so which parent compound's layer meets the contact, and a surplus of up to a plane, may come from that limit or from only a slight preference"]}, "run_times": ["structure search with the learned potential PET-MAD (120 atoms): 864 s on 16 vCPUs (AMD EPYC).", "r²SCAN relaxation in our DFT code (120 atoms): 3,688 s on 16 vCPUs (Intel Xeon).", "r²SCAN single point in our DFT code (120 atoms): 1,771 s on 16 vCPUs (Intel Xeon).", "r²SCAN relaxation of the bulk contact, strained and unstrained, in our DFT code (8 atoms): 899 s on 4 vCPUs (Intel Xeon)."]}